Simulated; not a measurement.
{"formula": "CaCo(SeO4)2", "space_group": "R-3", "property": "Bader charges", "method": {"name": "r²SCAN+U (U = 2.3 eV on Co), with Bader's analysis of the density", "program": "our DFT code", "known_error": "In our tests on over 100 crystals, our DFT code's and VASP's mean charges of an element differed by 0.01 e in the median, and by about 0.3 e at most, in perchlorates, where our DFT code's match a calculation with all the electrons."}, "notes": ["A Bader charge is not an oxidation state: in a salt it's usually smaller, and in an alloy it also counts how the atoms share the space.", "Our own script averages the atoms' charges, and gives any maximum of the density on a bond between two like atoms of a non-metal or metalloid to those atoms.", "The remaining notes are on the crystal's structure and ground state.", "In our tests on oxides, the gap in r²SCAN with a U missed measured ones by 0.5 eV on average, and was about as often too wide as too narrow.", "r²SCAN+U can choose the wrong magnetic order, or give one to a crystal that really has none."], "caution": "The crystal's structure or ground state is in some doubt; see the notes after the results.", "structure": {"cell": {"a": 4.906, "c": 21.037}, "sites": [["Ca", "3a", 0, 0, 0], ["Co", "3b", 0, 0, 0.5], ["Se", "6c", 0, 0, 0.2476], ["O", "6c", 0, 0, 0.3258], ["O", "18f", 0.009, 0.3277, 0.7742]], "relaxed_in": "r²SCAN+U (U = 2.3 eV on Co)", "starting_structure": "a calculated one from the Alexandria database"}, "values": {"mean_charges_e": {"Ca": 1.72, "Co": 1.51, "Se": 2.93, "O": -1.14}, "mean_basin_volumes_Å3": {"Ca": 13.4, "Co": 9.1, "Se": 8.0, "O": 13.5}}, "ground_state": {"method": "r²SCAN+U", "program": "our DFT code", "energy_above_hull_meV_per_atom": 94, "magnetic_order": "ferromagnetic", "kind_of_order_is_decided_in_this_method": false}, "notes_on_the_results": {"notes": ["The remaining notes are on the crystal's structure and ground state.", "The magnetic order is undecided, since the lowest states are too close to rank with confidence."]}, "run_times": {"this_property": ["Our DFT code, r²SCAN+U single point with Bader charges (12 atoms, 256 k-points, spin-polarised): 15 s on 16 vCPUs (AMD EPYC)."]}}